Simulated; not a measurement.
{"series": "Mn in place of Al at the dislocations of AlAs", "what_changes": "the dislocation", "about": "These values are gathered from the members' own records, and the series may have further members that aren't given here. A pair of members is compared in the methods that have both. The methods disagree on it if two put it in opposite orders, each by more than any stated margin, and it's otherwise too close to tell if one is within that margin. Signs are counted likewise. A percentage is null where the mean size is within the margin. Agreement between methods doesn't show that they're right.", "quantities": [{"quantity": "the binding energy at the best place found, with the Fermi level at mid-gap unless a note says otherwise, in eV (positive for attraction)", "methods_and_checks": ["Plane-wave PAW DFT, on periodic arrays of dislocations 1 to 4 nm apart. r²SCAN relaxed the structures, and the other methods are single points. This kind of calculation missed its small check against measurements. In Si, r²SCAN binds neutral O 44% and neutral B 90% more strongly than measured, and neutral Au 53% more weakly, though measurements average over sites. A weaker check of sites, mostly against images of nitride alloys, passed with 9 of 10: in eight cases in GaN, AlN and diamond (four from one experiment) r²SCAN puts the solute on the observed side of the core, as its size alone would, and in GaN it picks the dislocation that gathers more Al, but not the one that gathers more Mg. Binding energies in other hosts, and the charge levels, are unchecked."], "members": [{"member": "90° Shockley partial (Al core; double period)", "note": "Its charge is +1 at the core and −1 in the perfect crystal. Its record lists doubts.", "r²SCAN": 0.7}, {"member": "90° Shockley partial (As core; double period)", "note": "Its charge is −1 at the core and −1 in the perfect crystal. Its record lists doubts."}, {"member": "30° Shockley partial (Al core)", "note": "Its charge is +1 at the core and −1 in the perfect crystal. Its record lists doubts.", "r²SCAN": 0.46, "HSE06": 0.62, "dielectric-dependent r²SCAN hybrid": 0.58}, {"member": "30° Shockley partial (As core)", "note": "Its charge is −1 at the core and −1 in the perfect crystal. Its record lists doubts.", "r²SCAN": 0.54, "HSE06": 0.56, "dielectric-dependent r²SCAN hybrid": 0.57}, {"member": "perfect 60° dislocation (Al core)", "note": "Its charge is −1 at the core and −1 in the perfect crystal. Its record lists doubts.", "r²SCAN": 0.6, "HSE06": 0.66, "dielectric-dependent r²SCAN hybrid": 0.65}, {"member": "perfect 60° dislocation (As core)", "note": "Its charge is +1 at the core and −1 in the perfect crystal. Its record lists doubts.", "r²SCAN": 0.34, "HSE06": 0.6, "dielectric-dependent r²SCAN hybrid": 0.48}]}]}